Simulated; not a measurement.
{"material": "amorphous C₉₅H₅ at 3.389 g/cm³", "nominal_atomic_percent": {"C": 95.0, "H": 5.0}, "how_its_cells_were_made": "Learned potentials (NEPs) cooled 6 melts of about 104 atoms (starting temperature 4000 K) at 35 to 560 K/ps, at the stated density. Of several coolings of each, the amorphous one of lowest energy was annealed by the learned potential PET-MAD. The amorphous ones were 6 from NEP89. VASP, in r²SCAN+rVV10 without spin, then relaxed each glass's atoms at 0 K. Springs hindered gas molecules from forming while it was hot. The density is an input. So fast a quench leaves far more dangling bonds than a real film has, and the composition may really crystallise or unmix.", "cell": "Number 3 of 6. One cell's values scatter about the glass's.", "atoms_in_the_cell": {"C": 99, "H": 6}, "structure": {"method": "A learned potential's quench, last relaxed in r²SCAN+rVV10 by our DFT code.", "cubic_cell_side_angstrom": 8.366, "positions_angstrom": {"C": [[0.66, 5.85, 4.64], [6.56, 7.53, 1.69], [1.4, 5.84, 6.87], [4.27, 5.53, 5.01], [0.74, 7.12, 7.45], [2.77, 2.86, 0.44], [2.18, 3.04, 7.33], [2.63, 1.43, 0.96], [0.24, 0.01, 6.58], [4.05, 0.72, 4.85], [8.04, 1.37, 2.0], [3.82, 6.51, 7.23], [2.3, 6.61, 1.1], [1.11, 7.91, 2.63], [4.78, 6.87, 8.34], [0.03, 4.73, 5.37], [6.42, 3.09, 1.91], [3.25, 7.93, 4.38], [7.57, 2.42, 1.13], [2.88, 4.95, 5.2], [0.48, 3.55, 0.7], [6.66, 3.17, 3.45], [7.31, 5.69, 7.46], [4.15, 4.74, 0.95], [2.89, 7.71, 6.99], [1.87, 2.86, 4.53], [4.28, 6.72, 4.07], [0.38, 0.25, 1.44], [7.15, 1.4, 4.97], [5.73, 7.33, 3.87], [5.3, 3.22, 5.44], [6.38, 4.86, 8.33], [0.92, 8.12, 5.29], [8.29, 2.28, 7.17], [4.45, 4.96, 2.4], [5.83, 1.58, 7.91], [2.64, 8.29, 2.89], [6.7, 4.51, 1.48], [6.39, 6.65, 2.71], [5.44, 0.25, 3.18], [7.92, 0.99, 3.73], [2.73, 5.18, 0.61], [4.26, 7.79, 1.01], [0.88, 1.14, 7.36], [5.01, 2.49, 1.6], [1.88, 7.61, 8.23], [1.79, 3.77, 2.64], [5.17, 1.25, 0.83], [8.12, 3.25, 3.55], [4.16, 2.29, 2.84], [6.34, 3.57, 7.6], [1.05, 6.5, 2.13], [3.31, 7.26, 1.93], [2.28, 7.5, 5.49], [7.11, 2.33, 8.09], [0.28, 5.88, 0.99], [5.78, 0.71, 6.74], [3.06, 4.11, 6.57], [2.8, 1.46, 2.49], [3.72, 6.18, 2.84], [4.89, 1.39, 3.82], [0.38, 3.34, 4.9], [5.45, 0.1, 1.74], [3.81, 0.73, 0.34], [4.53, 0.75, 6.19], [4.98, 2.96, 7.71], [6.06, 5.26, 2.61], [0.68, 3.51, 7.57], [6.93, 4.82, 5.3], [4.88, 6.22, 6.16], [5.13, 5.51, 0.23], [4.02, 3.77, 3.4], [7.0, 0.24, 5.97], [8.15, 4.6, 1.45], [8.24, 7.11, 4.72], [1.4, 0.61, 0.39], [7.79, 2.54, 5.78], [2.21, 1.63, 6.84], [7.55, 7.84, 0.69], [0.27, 4.85, 6.87], [3.42, 0.72, 7.17], [0.34, 2.0, 3.08], [2.66, 4.01, 3.99], [6.61, 3.57, 6.08], [4.33, 3.33, 6.52], [4.23, 3.28, 0.58], [5.94, 2.17, 4.45], [8.01, 6.69, 8.31], [1.97, 3.86, 1.16], [1.89, 6.04, 5.46], [6.25, 4.53, 3.92], [4.94, 4.28, 4.47], [6.46, 6.04, 6.12], [1.74, 2.3, 3.14], [0.35, 8.18, 3.88], [2.78, 5.36, 7.48], [0.38, 4.33, 2.77], [6.84, 7.26, 5.22], [0.71, 5.62, 3.23]], "H": [[1.02, 5.48, 0.36], [2.75, 5.83, 3.17], [4.91, 7.25, 5.85], [7.17, 0.23, 0.04], [2.29, 2.18, 5.28], [5.59, 7.4, 7.85]]}}, "density": {"method": "It's an input.", "g_per_cm3": 3.39}, "pressure": {"method": "The static pressure at that density, in r²SCAN+rVV10 by our DFT code.", "known_error": "It was within 1.5 GPa of VASP's in 19 films. It depends on the quench, and isn't a prediction of a deposited film's stress.", "caution": "Some of these results are doubtful; see the notes after them.", "gpa": 27.6, "notes_on_the_results": {"caution": ["At this density the quenched network is strongly compressed, so the values below aren't those of a film that is free of stress."]}}, "thermal_conductivity": {"method": "Calculated by the harmonic theory of Allen and Feldman, in r²SCAN+rVV10 without spin, by our plane-wave PAW DFT code. That relaxed the cell's atoms again at its volume, to 0.003 eV/Å, and found its force constants by perturbation theory, at 500 eV and the k-point (¼, ¼, ¼). They were interpolated to 4×4×4 wavevectors. The long-ranged forces of the Born charges are left out in this cell, where the filled and empty levels at that k-point, which may be a defect's, lie within 0.5 eV, and the levels there are smeared by 0.05 eV. A mode's diffusivity sums its couplings to the others by the heat flux, and we gave that sum's delta function a Gaussian's standard deviation of 3.2 meV, which is four spacings of the lower half of the modes. The modes have Bose–Einstein statistics, and the structure is frozen at every temperature. Anharmonicity, the long free paths of sound waves, any electrons' heat and a film's interfaces are left out.", "known_error": "It failed its check, and can read far too low. For 17 films of silicon nitride, silicon and carbon at room temperature, it gave a median 0.7 of the measured value, and 0.4 to 1.0 for eight in ten. It told them apart no better than one constant does. Hydrogenated silicon came out at a third of the measured value, and a bulk diamond-like carbon at under a tenth. Three carbon films read 0.8 to 1.5 at room temperature, and 0.4 to 0.9 at 100 K.", "cautions": ["Some of these results are doubtful; see the notes after them."], "at_300_k_w_per_m_k": 2.48, "along_x_y_and_z_at_300_k_w_per_m_k": [2.35, 2.48, 2.61], "by_temperature_w_per_m_k": {"100 K": 0.47, "150 K": 0.969, "200 K": 1.51, "250 K": 2.02, "300 K": 2.48, "400 K": 3.2, "500 K": 3.69, "600 K": 4.02}, "notes_on_the_results": {"cautions": ["In this cell, halving or doubling the Gaussian changes the value at 300 K by 20%.", "In this cell, halving or doubling the Gaussian changes the value at 100 K by 57%."]}}, "run_times": ["r²SCAN+rVV10 relaxation, perturbation theory and Allen–Feldman sums in our DFT code (105 atoms): 286 s on 16 vCPUs (AMD EPYC)."]}